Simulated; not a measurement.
{"formula": "NpBe13", "space_group": "Fm-3c", "property": "a calculation that gave no result", "of": {"calculation": "a slab", "settings": {"faces": 3, "most_electrons": 2100, "hybrid_electrons": 1200, "states": true, "thickness": 12, "hybrid": false}, "face": "(1 1 0)"}, "method": {"name": "a slab, for the crystal as relaxed in r²SCAN", "program": "dft"}, "notes": ["The remaining notes are on the crystal's structure and ground state.", "A partly filled 5f shell has several states in r²SCAN, and a calculation can end in one that is up to 0.1 eV per atom above the lowest, with another gap and another ranking of the magnetic orders. In our tests, r²SCAN's volumes for metals with moments on uranium, plutonium or americium ran from 6% too small to 15% too large.", "The ground state's moments on neptunium are the spins alone, without the orbital moments that spin–orbit coupling brings. The real moments on neptunium, and their order, may be quite different, and in many such metals they vanish.", "DFT can miss strong correlation in the 5f bands of neptunium, so the real states at the Fermi level may be quite different.", "r²SCAN can give a metal moments that are too large, or that the real one lacks, and can choose the wrong order."], "caution": "The crystal's structure or ground state is in some doubt; see the notes after the results.", "structure": {"cell": {"a": 10.242}, "sites": [["Np", "8a", 0.25, 0.25, 0.25], ["Be", "8b", 0, 0, 0], ["Be", "96i", 0, 0.1141, 0.1761]], "relaxed_in": "r²SCAN", "starting_structure": "a calculated one from the Materials Project"}, "ground_state": {"method": "r²SCAN", "program": "dft", "energy_above_hull_meV_per_atom": 0, "magnetic_order": "antiferromagnetic"}, "notes_on_the_results": {"notes": ["The slab of (1 1 0) gave no values. A run needed more time or memory than it was given.", "The remaining notes are on the crystal's structure and ground state.", "A distortion to a lower symmetry strains the crystal by up to 0.3% and shifts atoms by up to 0.01 Å, which is averaged out in the structure that is given."]}, "run_times": {"this_calculation": ["The learned potential PET-OMat, first guess at the structure, which DFT may not use (56 atoms): 10 s on 4 vCPUs (AMD EPYC).", "The learned potential PET-OMat, screening and relaxations of candidate slabs, 5 runs: from 15 s (at most 96 atoms) to 3.0 min (at most 200 atoms, 1 face) on 16 vCPUs, summing to 7.8 min.", "r²SCAN relaxation in a fixed cell, with its SCF unconverged, 3 runs (168 atoms, spin-polarised, cell with vacuum): from 89 min (9 k-points) to 2.6 h (15 k-points) on 16 vCPUs (Intel Xeon), summing to 6.1 h.", "r²SCAN relaxation in a fixed cell, 3 runs (168 atoms, spin-polarised, cell with vacuum): from 2.0 h (9 k-points, 6 steps) to 3.7 h (15 k-points, 4 steps) on 32 vCPUs (AMD EPYC), summing to 8.8 h.", "r²SCAN relaxation in a fixed cell (56 atoms, 25 k-points, spin-polarised, cell with vacuum, 5 steps): 7.3 min on 16 vCPUs (Intel Xeon).", "r²SCAN single point, with its SCF unconverged, 3 runs (168 atoms, spin-polarised, cell with vacuum): from 53 min (25 k-points) to 2.0 h (32 k-points) on 32 vCPUs, summing to 4.4 h.", "r²SCAN single point, out of memory, 2 runs (168 atoms, spin-polarised, cell with vacuum): 3 s (32 k-points) and 12 s (25 k-points) on 32 vCPUs.", "r²SCAN single point, 2 runs (168 atoms, 32 k-points, spin-polarised, cell with vacuum): 2.1 to 4.7 h each on 32 vCPUs (Intel Xeon).", "r²SCAN single point, 3 runs (56 atoms, spin-polarised): from 15 min (64 k-points, cell with vacuum) to 30 min (384 k-points) on 16 vCPUs (Intel Xeon), summing to 65 min.", "Together these used 759 vCPU-hours."]}}